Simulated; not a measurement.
{"formula": "SeO2", "space_group": "P4_2/mbc", "property": "band gap", "method": {"name": "HSE06, without phonons or spin–orbit coupling, but for the values that name the coupling", "program": "dft"}, "structure": {"cell": {"a": 8.283, "c": 5.065}, "sites": [["Se", "8h", 0.1352, 0.207, 0], ["O", "8g", 0.3622, 0.8622, 0.25], ["O", "8h", 0.0586, 0.8278, 0]], "relaxed_in": "r²SCAN+rVV10", "starting_structure": "a measured one from the Crystallography Open Database"}, "values": {"band_gap_eV": 5.07, "gap_type": "indirect", "valence_top_at": "Z", "conduction_bottom_at": "M", "least_direct_gap_eV": 5.34, "least_direct_gap_at": "Z", "band_gap_with_spin_orbit_eV": 5.06}, "ground_state": {"method": "r²SCAN+rVV10", "program": "dft", "energy_above_hull_meV_per_atom": 0, "band_gap_eV": 4.03, "magnetic_order": "none"}, "notes_on_the_results": {"notes": ["The gap with spin–orbit coupling is HSE06's, less the 0.01 eV that the coupling takes from the gap in r²SCAN on this structure."], "on_the_method": {"known_error": "In our tests on crystals other than halides to which it gave 4 to 6 eV, HSE06 missed 14 measured band gaps by 0.4 eV on average, nearly always too narrow, and 28 edges of absorption by as much, either way."}}, "run_times": {"this_property": ["HSE06 single point with band energies (24 atoms, 16 k-points, bands at 1 k-point): 49 s on 16 vCPUs (Intel Xeon).", "r²SCAN single point, 2 runs (24 atoms): 15 s (24 k-points) and 15 s (128 k-points) on 4 vCPUs.", "r²SCAN single point with band energies (24 atoms, 24 k-points, bands at 38 k-points): 11 s on 16 vCPUs (Intel Xeon).", "r²SCAN single point with band energies (24 atoms, 24 k-points, bands at 10 k-points): 10 s on 4 vCPUs (AMD EPYC).", "r²SCAN+SOC single point with band energies (24 atoms, 24 k-points, with a search for the band edges): 6.9 min on 16 vCPUs (Intel Xeon).", "Together these used 2.2 vCPU-hours.", "Of these, the runs added for a study of the band edges with spin–orbit coupling used 1.9 vCPU-hours."]}}